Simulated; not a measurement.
{"formula": "CsBiHg2S4", "space_group": "I222", "property": "refractive index and optical absorption", "method": {"name": "r²SCAN+rVV10 by independent particles, moved to HSE06's gap, without excitons, local fields, phonons or spin–orbit coupling", "program": "dft", "known_error": "In our tests on 54 crystals with direct gaps over 1.2 eV, it missed the refractive index measured below the gap by 3% on average, while Abbe numbers were about a quarter too high, and absorption near the edge was often only half the measured."}, "notes": ["If p, d or f levels of Bi and Hg form a band edge, spin–orbit coupling mixes them, which can brighten a weak or forbidden transition, though not one that parity forbids, and can shrink the spread between polarisations.", "The onsets share the error of HSE06's gap. In our tests on 56 compounds of Tl, Pb or Bi, HSE06 without spin–orbit coupling missed the measured gap by 0.5 eV on average, and was usually too wide.", "Coordinates of k are in the reciprocal axes of the conventional cell.", "The remaining notes are on the crystal's structure and ground state.", "Without spin–orbit coupling, the gap in r²SCAN+rVV10 of a compound of Pb, Bi or Po can be far wider than the real one, as it is in PbTe and Bi₂Te₃.", "With spin–orbit coupling a gap in r²SCAN+rVV10 is usually too narrow, so it needn't be nearer the real one than the gap without."], "caution": "Some of these results are doubtful; see the notes after them.", "values": {"refractive_index_at_long_wavelengths": 2.51, "electronic_permittivity": 6.28, "refractive_index_at_589_nm": 2.9, "refractive_index_at_589_nm_by_polarisation": {"along a": 3.18, "along b": 2.92, "along c": 2.59}, "birefringence_at_long_wavelengths": 0.428, "birefringence_at_589_nm": 0.587, "abbe_number": null, "onset_of_direct_absorption_at_1_per_μm_eV": 2.16, "onset_above_band_gap_eV": 0.1, "onset_of_direct_absorption_at_10_per_μm_eV": 2.6, "direct_absorption_at_589_nm_per_μm": 0, "efficiency_of_an_ideal_solar_cell_0.5_μm_thick_by_direct_absorption_percent": 18.1}, "structure": {"cell": {"a": 6.929, "b": 8.097, "c": 8.852}, "sites": [["Cs", "2a", 0, 0, 0], ["Bi", "2c", 0, 0, 0.5], ["Hg", "4j", 0, 0.5, 0.1841], ["S", "8k", 0.2363, 0.1815, 0.3189]], "relaxed_in": "r²SCAN+rVV10", "starting_structure": "a calculated one from the Alexandria database"}, "ground_state": {"method": "r²SCAN+rVV10", "program": "dft", "energy_above_hull_meV_per_atom": 96, "magnetic_order": "none"}, "notes_on_the_results": {"notes": ["Every transition is moved up by 0.47 eV, which makes the least direct gap 2.14 eV, as in HSE06. The band gap in HSE06 is 2.07 eV, and without phonons nothing is absorbed between the two.", "The transition across r²SCAN+rVV10's least direct gap, at a point near k = (0.68, 0, 0), is weak: its Kane energy 2|p|²/m is 0.65 eV, as a mean over polarisations (0.00 along a, 1.4 along b and 0.60 along c). The first transition at that point whose mean Kane energy is 1 eV or more lies 0.86 eV higher.", "Some polarisation reaches 1 per μm at 2.14 eV, and at 2.26 eV all of them do, a spread of 0.11 eV. By axis, it is first reached at 2.26 eV along a, 2.14 eV along b and 2.17 eV along c.", "Up to 9 eV, the mean ε₂, smoothed by 0.1 eV, has peaks of 3.8 at 2.8 eV and 9.1 at 4.9 eV.", "The mean index rises by 0.2809 from 656 to 486 nm, for an Abbe number of 6.8, which doesn't count, since the crystal absorbs at or near those wavelengths.", "Sunlight (AM1.5G) offers 13.1 mA/cm² above the band gap of 2.07 eV, of which a film 500 nm thick on a mirror, with no reflection at its front, absorbs 11.2 by direct transitions. With only the radiative loss of a perfect absorber with that gap, a film's efficiency would be 18.1%.", "Spin–orbit coupling, which is left out, narrows the least direct gap by 0.37 eV, and may move the onsets by as much. The absorption at 589 nm could then be much stronger. A solar cell's efficiency could be far from this one."]}, "run_times": {"this_property": ["HSE06 single point with band energies (8 atoms, 45 k-points, bands at 8 k-points): 35 s on 16 vCPUs (Intel Xeon).", "r²SCAN+rVV10 single point with independent-particle optics (8 atoms, 4×4×4 k-mesh, 88 bands, k·p interpolation between the k-points): 62 s on 4 vCPUs (Intel Xeon).", "r²SCAN+rVV10 single point with independent-particle optics (8 atoms, 4×4×4 k-mesh, 1 k-point for the optics, 16 empty bands): 31 s on 4 vCPUs (Intel Xeon).", "Together these used 16 vCPU-minutes."]}}